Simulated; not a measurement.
{"formula": "Bi2NiPdO6", "space_group": "P2_1/c", "property": "relaxed structure and formation energy", "method": {"name": "r²SCAN+U (U = 2.4 eV on Ni)", "program": "dft", "known_error": "On oxides and halides with a U in our tests, it missed measured formation enthalpies by 0.03 eV per atom and volumes by 1% on average. Its competing phases and elements may have used any of our builds. Put on one zero, their energies agreed within 0.13 meV per atom in nine of ten, but about one magnetic run in fifty ended in another state."}, "notes": ["A learned potential took the relaxation's first steps, and DFT finished it. No distortion of lower symmetry was looked for, except any that an order of spins or orbitals brings, so the crystal may be unstable against one.", "The values with spin–orbit coupling rest on a further run, with no atom moved and the spins started along c. All the others leave it out. In our tests on four compounds of Pb, formation energies lay 0.12 eV per atom below measured enthalpies on average without the coupling, and 0.03 below with it.", "The hull is built from a list of measured and predicted phases of these elements, in the same method. Most of those were relaxed by a learned potential and then loosely by DFT, which in a few left the potential's cell as it was.", "The energies of the metals with a U, and of O₂, F₂ and Cl₂, each have a shift that is fitted to measured formation enthalpies.", "A label such as O1 counts that element's sites, in the structure's order.", "Our list of phases has no other structure of this formula, so none was compared.", "Its gap is called direct or indirect in the zone of the magnetic cell, which is twice as large as the crystal's primitive cell and folds its bands.", "In our tests on oxides of divalent Mn or Ni, the gap in r²SCAN with a U was mostly too narrow, by up to 1.8 eV.", "r²SCAN+U can choose the wrong magnetic order, or give one to a crystal that really has none."], "values": {"formation_energy_eV_per_atom": -1.111, "energy_above_hull_meV_per_atom": 25, "band_gap_eV": 0.98, "gap_is_direct": true, "least_direct_gap_eV": 0.98, "density_g_per_cm3": 9.2, "volume_Å3_per_atom": 12.25, "magnetic_order": "antiferromagnetic", "kind_of_order_is_decided_in_this_method": true, "net_moment_μB_per_formula_unit": 0.0, "formation_energy_with_spin_orbit_eV_per_atom": -1.016, "band_gap_with_spin_orbit_eV": 0.94, "dimensions_of_bonding": 3, "is_polar": false, "nearest_neighbours_Å": {"Pd–O": 2.01, "Ni–O": 2.06, "Bi–O": 2.31}, "neighbours": {"Bi": "8 O (6 at 2.31 to 2.53 and 2 at 2.93 Å) [1 more O at 3.27 Å]", "Ni": "6 O (2 at 2.06 and 4 at 2.10 Å) [NiO₆ octahedron, angles 82 to 98°]", "Pd": "6 O (2 at 2.01 and 4 at 2.03 Å) [PdO₆ octahedron, angles 85 to 95°]", "O1": "1 Pd at 2.01 Å, 1 Ni at 2.06 Å (Pd–O–Ni 147°) and 2 Bi at 2.31 and 2.36 Å", "O2": "1 Pd at 2.03 Å, 1 Ni at 2.10 Å and 3 Bi (1 at 2.34, 1 at 2.40 and 1 at 2.93 Å)", "O3": "1 Pd at 2.03 Å, 1 Ni at 2.10 Å (Pd–O–Ni 148°) and 3 Bi (1 at 2.40, 1 at 2.53 and 1 at 2.93 Å)"}, "shortest_distances_of_other_pairs_Å": {"Bi–Ni": 3.1, "Bi–Pd": 3.24, "Bi–Bi": 3.73, "Ni–Pd": 3.9}, "lowest_mixture_of_other_formulas": [{"formula": "Bi3Pd3O11", "space_group": "Pn-3", "share_of_atoms": 0.464, "formation_energy_eV_per_atom": -0.98, "structure_is_by_analogy": true}, {"formula": "Bi2O3", "space_group": "P2_1/c", "share_of_atoms": 0.273, "formation_energy_eV_per_atom": -1.373, "structure_is_from": "the Materials Project"}, {"formula": "NiO", "space_group": "Fm-3m", "share_of_atoms": 0.2, "formation_energy_eV_per_atom": -1.234, "structure_is_from": "the Materials Project"}, {"formula": "BiPd2O4", "space_group": "P-1", "share_of_atoms": 0.064, "formation_energy_eV_per_atom": -0.946, "structure_is_from": "the Materials Project"}], "energy_above_that_mixture_meV_per_atom": 25}, "structure": {"cell": {"a": 5.45, "b": 5.76, "c": 9.446, "beta": 124.27}, "sites": [["Bi", "4e", 0.2419, 0.0644, 0.7338], ["Ni", "2a", 0, 0, 0], ["Pd", "2d", 0.5, 0, 0.5], ["O", "4e", 0.1563, 0.0383, 0.2542], ["O", "4e", 0.2092, 0.6818, 0.0266], ["O", "4e", 0.3554, 0.2175, 0.0616]], "relaxed_in": "r²SCAN+U (U = 2.4 eV on Ni)", "before_relaxation": {"source": "a calculated one from the Alexandria database", "space_group": "P2_1/c", "cell": {"a": 5.489, "b": 5.847, "c": 9.529, "beta": 124.45}, "sites": [["Bi", "4e", 0.2468, 0.0664, 0.736], ["Ni", "2a", 0, 0, 0], ["Pd", "2d", 0.5, 0, 0.5], ["O", "4e", 0.1487, 0.0406, 0.2532], ["O", "4e", 0.2097, 0.681, 0.0299], ["O", "4e", 0.3638, 0.2116, 0.0632]]}}, "notes_on_the_results": {"notes": ["Through its 8 O, Bi shares faces with 1 Ni and 1 Pd, edges with 4 Bi, 2 Ni and 2 Pd, and corners with 6 Bi, 1 Ni and 1 Pd. Through its 6 O, Ni shares faces with 2 Bi, edges with 4 Bi, and corners with 2 Bi and 6 Pd. Through its 6 O, Pd shares faces with 2 Bi, edges with 4 Bi, and corners with 2 Bi and 6 Ni.", "The formation energy is relative to rhombohedral Bi, Ni's fitted energy, fcc Pd (ferromagnetic in r²SCAN, unlike the real metal; the moments lower that metal by about 10 meV per Pd atom) and O₂'s fitted energy.", "The relaxed crystal is itself among the listed phases, one from Alexandria.", "Occupations of the d shells' natural orbitals, out of 1 for each spin, with U = 2.4 eV on Ni: Ni, majority 1.00 × 3, 0.98 × 2 and minority 1.00, 0.99 × 2, 0.16, 0.15."]}, "run_times": {"relaxation_and_ground_state": ["The learned potential PET-OMat, first guess at the structure, which DFT may not use (20 atoms): 10 s on 4 vCPUs (AMD EPYC).", "r²SCAN+U single point, 2 runs (20 atoms): 14 s (72 k-points, light settings) and 25 s (36 k-points, spin-polarised) on 4 vCPUs (AMD EPYC).", "r²SCAN+U single point, 14 runs (spin-polarised): from 10 s (20 atoms, 72 k-points, light settings) to 56 s (40 atoms, 80 k-points) on 16 vCPUs (AMD EPYC), summing to 5.6 min.", "r²SCAN+U relaxation (20 atoms, 72 k-points, spin-polarised, 8 steps): 25 s on 16 vCPUs (AMD EPYC).", "r²SCAN+U single point with band energies, 3 runs (40 atoms, spin-polarised): from 36 s (32 k-points, bands at 14 k-points) to 2.0 min (80 k-points, bands at 111 k-points) on 16 vCPUs (AMD EPYC), summing to 3.8 min.", "r²SCAN+U+SOC single point with band energies (40 atoms, 32 k-points, bands at 14 k-points): 14 min on 16 vCPUs (AMD EPYC).", "Together these used 6.5 vCPU-hours."]}}